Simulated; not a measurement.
{"formula": "NaCdAuTe2", "space_group": "Pccm", "property": "Mössbauer parameters", "of": {"nucleus": "197Au"}, "method": {"name": "r²SCAN+rVV10", "program": "dft", "known_error": "Those of linear gold(I) were 11 to 38% too small, and those of square-planar gold(III) up to 1.9 mm/s off, most of all where the measured one is near zero."}, "notes": ["Spin–orbit coupling is left out, which can move the gradients at and beside Au and Te. In our tests it moved some heavy elements' by next to nothing, and Bi's in Bi₂Se₃ by over half.", "The line was fitted to shifts from −1.47 to +2.45 mm/s, so one outside that range may be further off.", "The remaining notes are on the crystal's structure and ground state.", "The gap in r²SCAN+rVV10 is typically 20 to 30% too narrow, by our tests.", "With spin–orbit coupling a gap in r²SCAN+rVV10 is usually too narrow, so it needn't be nearer the real one than the gap without."], "structure": {"cell": {"a": 5.243, "b": 7.357, "c": 7.686}, "sites": [["Na", "2e", 0, 0, 0.25], ["Cd", "2h", 0.5, 0.5, 0.25], ["Au", "2d", 0.5, 0, 0], ["Te", "4q", 0.2182, 0.2928, 0]], "relaxed_in": "r²SCAN+rVV10", "starting_structure": "a calculated one from the Alexandria database"}, "values": {"sites": {"Au": {"isomer_shift_mm_per_s": null, "quadrupole_splitting_mm_per_s": -5.37, "Vzz_1e21_V_per_m2": -50.6, "asymmetry": 0.02, "Vzz_axis": "towards a neighbouring Te"}}}, "ground_state": {"method": "r²SCAN+rVV10", "program": "dft", "energy_above_hull_meV_per_atom": 42, "magnetic_order": "none"}, "notes_on_the_results": {"notes": ["The parameters are for atoms at rest. Velocities are for the γ ray of 77.3 keV. The splitting has the sign of eQVzz, for the ground level's tabulated quadrupole moment Q of +547 mb (Stone, IAEA, INDC(NDS)-0833, 2021).", "At Au the isomer shift comes out as +3.24 mm/s.", "By Löwdin's projections in the DFT code, Au's d orbitals hold 9.79 electrons, and dxy + dx²−y² − (dxz + dyz)/2 − dz² is +0.17, with z along the axis of Vzz. These counts move charge from anions to cations, so they compare only between sites with like neighbours, and to about 0.03 electron. A positive imbalance makes Vzz more positive, but uneven p orbitals, which aren't counted, often outweigh it.", "The isomer shift is against a source in Pt, from the density at the nucleus by a straight line that is fitted to the measured shifts of 12 sites. It misses those by nearly a fifth of their range, so the shift isn't given as a value."]}, "run_times": {"this_property": ["r²SCAN+rVV10 single point with electric field gradients (10 atoms, 128 k-points): 18 s on 4 vCPUs (Intel Xeon).", "r²SCAN+rVV10 single point (10 atoms, 128 k-points): 45 s on 4 vCPUs (Intel Xeon).", "Together these used 4.2 vCPU-minutes."]}}